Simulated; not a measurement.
{"material": "amorphous SiO₂/largely crystalline HfO₂ with an oxide layer of 75% Al and 25% Nb", "family": "dipole layers between amorphous silica and largely crystalline hafnia", "design": {"dopant": "Nb", "codopant": "Al", "share": 75}, "added_cations_1e14_per_cm2": {"Al": 5.44, "Nb": 1.81}, "method": "Learned potentials made this structure. NEP89 quenched the two films, and PET-MAD relaxed them, and then, with every mass set to 25 u, melted the middle of the stack at 5000 K, held it at 3200 K for 4.5 ps, cooled it to 1400 K in 9 ps and then to 100 K, and relaxed it. r²SCAN at 500 eV (PAW, Γ point, dipole correction) then relaxed it for up to 12 steps, towards 0.12 eV/Å. Atoms tagged 0 stayed where the potentials put them, and those tagged 2 moved as one body. The undoped stacks' and crystalline oxides' values were calculated beforehand in the DFT code, with the same PAW files. A threshold shift is the vacuum step of a blank, which is the same stack with a layer of HfO₂, less this stack's.", "check_against_measurements": "This method missed its check: for six elements, differences between mean shifts were 0.32 V off, where 0.25 was allowed and predicting no change gives 0.44. That supports a large change's direction, and not its size. The other quantities are unchecked. Measured with Al alone, in other stacks: +40 mV for each 10¹⁴/cm² (Suarez-Segovia et al., IEEE Electron Device Letters), and +0.12 V for 0.56 nm of its oxide (Zheng et al., IEEE Transactions on Electron Devices, 2022). No measured shift was compared for Nb.", "limits": "There is no silicon channel, gate metal or fixed charge, and the layer was put at the interface by hand. The potentials have no explicit long-range electrostatics. PET-MAD's energies favour large dipoles more than r²SCAN's do, so it probably exaggerates differences between layers. The slab's free faces can set its gap. The melt's height is fixed by an assumed volume for each oxide, which the added thickness mostly repeats.", "note": "This is one small glass. Its step scatters from glass to glass by 0.6 to 1.2 V, depending on the layer, so only the mean of many is a prediction. A state's shares are as the DFT code divides it among the atoms, and another division would give other shares.", "zero_of_the_shifts": "The blank only adds HfO₂ to HfO₂, which should shift nothing, yet its vacuum step lies 0.26 ± 0.05 V from that of the stack with no layer, for an unknown cause. So the zero of these shifts is unsure by about that much, and those from the blank were mostly more negative than the measured ones.", "threshold_shift_of_all_cells_V": {"mean": 0.291, "standard_error": 0.074, "cells": 128, "mean_from_the_stack_with_no_layer": 0.556}, "r2SCAN": {"vacuum_step_hafnia_less_silica_eV": -2.685, "slab_gap_eV": 3.255, "highest_filled_state_shares": {"O": 0.94, "Si": 0.02, "Hf": 0.02, "Nb": 0.0, "Al": 0.01}, "lowest_empty_state_shares": {"O": 0.33, "Si": 0.0, "Hf": 0.11, "Nb": 0.56, "Al": 0.0}, "threshold_shift_V": 0.995, "largest_force_left_eV_per_angstrom": 0.097, "dopants": {"Al": {"effective_coordination_number": 4.15, "oxygen_bond_angstrom": 1.799, "share_of_its_oxygens_on_Si": 0.29, "share_of_its_oxygens_on_Hf": 0.67}, "Nb": {"effective_coordination_number": 4.13, "oxygen_bond_angstrom": 1.902, "share_of_its_oxygens_on_Si": 0.18, "share_of_its_oxygens_on_Hf": 0.64}}, "Si_O_Si_bridges": 44, "oxygens_on_one_Si": 9, "O_O_bonds": 0}, "structure_from_the_learned_potentials": {"cell_angstrom": [10.5, 10.5, 29.0], "elements": "O O O O O O O O O Si O O Si Si O Si Si Si O O O O O O O Si O O O O O Si O O O O O O O O O O Si Si Si O Si O O O Si O O O Si Si O O Si Si Si O Si O Si Si O O Si O Si Si O Hf O O O O O O O Hf Hf O O O Hf Hf O Hf O O O Hf Hf O Hf O O O Hf O O O O O O Hf O O O O Hf O O Hf O Hf Hf O O O O Hf O Hf O O O O O Hf O Hf Hf O Hf Hf O Hf O Hf O O O O Nb O O O O O O O O Nb Al O Al Al O O Al O Al Al", "tags": "1001000100101011101011011101100011011110001100100000001011101111101100002221211212211121211222111111121212112122211111221221121112222212212221221111111111111111111111", "positions_angstrom": [[2.125, 2.504, 10.349], [7.977, 2.748, 6.957], [0.426, 9.484, 7.539], [2.375, 9.427, 12.446], [2.584, 2.646, 5.829], [4.185, 0.449, 6.29], [9.515, 9.741, 5.352], [1.766, 5.562, 10.031], [2.039, 4.202, 7.855], [7.746, 1.691, 8.152], [10.249, 9.367, 12.28], [6.371, 1.012, 7.695], [2.395, 1.099, 9.574], [0.568, 9.525, 5.912], [0.809, 5.724, 12.373], [5.358, 5.213, 9.764], [1.715, 6.506, 11.339], [9.56, 9.828, 8.327], [6.279, 0.0, 10.364], [1.297, 8.131, 5.415], [8.477, 6.167, 10.231], [3.929, 0.642, 9.668], [8.597, 4.931, 5.715], [7.786, 8.322, 11.569], [7.559, 2.158, 9.706], [2.436, 2.669, 11.947], [0.085, 3.268, 6.327], [3.911, 6.263, 14.362], [5.923, 6.552, 10.534], [8.351, 9.051, 7.571], [9.152, 0.88, 8.157], [5.559, 10.349, 6.948], [3.857, 1.808, 12.104], [7.361, 5.959, 12.642], [2.138, 6.81, 7.591], [1.375, 0.021, 10.265], [9.46, 9.399, 9.863], [6.412, 2.188, 12.116], [3.158, 6.962, 11.965], [9.245, 4.48, 8.299], [2.243, 1.184, 7.981], [7.773, 6.522, 7.666], [7.365, 6.767, 11.273], [1.166, 9.352, 11.376], [9.147, 3.828, 6.791], [1.614, 5.299, 5.532], [4.85, 3.132, 12.15], [8.038, 7.598, 5.33], [1.598, 0.23, 5.579], [6.657, 4.666, 8.926], [1.607, 3.85, 6.337], [4.051, 5.562, 8.849], [10.165, 6.702, 6.695], [6.602, 9.758, 5.808], [7.105, 1.241, 10.964], [1.216, 6.734, 6.256], [3.235, 4.025, 12.502], [4.691, 8.802, 13.435], [4.93, 9.89, 9.718], [2.69, 1.112, 6.412], [3.721, 8.476, 12.22], [1.126, 7.898, 10.696], [8.872, 9.489, 11.368], [4.339, 8.819, 10.741], [2.599, 0.039, 16.348], [8.066, 5.465, 8.847], [5.101, 4.011, 10.821], [8.332, 0.479, 11.709], [8.619, 6.443, 6.293], [5.19, 9.317, 8.18], [2.451, 5.576, 8.603], [8.099, 9.102, 5.959], [5.574, 3.926, 21.853], [4.104, 7.426, 23.24], [2.809, 2.179, 23.616], [6.297, 8.703, 15.894], [5.251, 9.176, 23.666], [6.977, 5.703, 20.038], [10.312, 2.737, 16.472], [8.104, 3.928, 21.663], [4.624, 4.508, 16.268], [6.691, 5.676, 22.144], [1.44, 2.179, 22.141], [9.902, 3.615, 18.94], [9.562, 5.982, 19.572], [2.037, 5.686, 19.982], [1.441, 9.178, 22.138], [0.33, 9.4, 18.099], [0.002, 2.176, 23.667], [8.743, 4.116, 16.084], [4.429, 7.202, 18.068], [2.81, 9.181, 23.613], [2.808, 5.682, 23.614], [4.104, 0.426, 23.243], [8.08, 4.002, 19.562], [0.9, 7.289, 14.576], [3.133, 3.754, 19.568], [5.289, 3.521, 13.719], [10.143, 5.554, 16.89], [8.591, 7.896, 14.444], [5.628, 9.056, 17.843], [2.854, 7.428, 21.656], [5.917, 0.713, 14.507], [5.249, 5.675, 23.666], [2.453, 1.285, 15.347], [8.059, 5.679, 23.62], [7.365, 2.169, 19.956], [10.355, 8.874, 14.806], [0.324, 3.929, 21.854], [9.353, 8.997, 19.416], [0.325, 7.428, 21.853], [0.003, 9.178, 23.666], [9.355, 7.428, 23.246], [1.565, 2.106, 19.959], [4.207, 2.076, 19.484], [5.667, 5.548, 17.56], [4.68, 4.768, 19.023], [3.043, 0.557, 19.625], [4.103, 3.925, 23.244], [8.104, 0.428, 21.661], [7.37, 4.268, 17.693], [8.061, 2.18, 23.621], [8.106, 7.427, 21.662], [0.737, 2.047, 14.744], [7.086, 7.427, 17.85], [6.692, 2.178, 22.146], [10.317, 0.389, 14.6], [4.107, 9.399, 19.213], [1.643, 9.246, 19.898], [2.854, 0.428, 21.657], [5.576, 0.428, 21.854], [9.357, 0.426, 23.244], [0.326, 0.428, 21.85], [1.44, 5.679, 22.14], [2.908, 7.577, 19.417], [5.251, 2.177, 23.67], [6.692, 9.177, 22.143], [8.104, 0.304, 19.418], [5.578, 7.427, 21.853], [9.354, 3.927, 23.247], [8.06, 9.18, 23.619], [8.107, 7.429, 19.616], [2.852, 3.928, 21.659], [0.002, 5.678, 23.668], [1.282, 7.352, 18.21], [6.874, 0.09, 17.947], [3.69, 4.599, 14.586], [6.846, 9.091, 20.015], [7.477, 5.99, 15.718], [1.416, 9.415, 16.238], [9.429, 8.661, 16.706], [4.106, 9.906, 16.344], [1.772, 4.353, 14.807], [9.96, 0.788, 18.5], [1.15, 2.34, 12.819], [0.513, 5.468, 18.438], [5.28, 9.68, 14.806], [1.716, 3.875, 18.092], [7.831, 7.794, 16.131], [0.472, 2.343, 18.262], [9.544, 5.048, 14.382], [2.043, 0.62, 17.827], [6.526, 2.199, 14.038], [7.827, 2.93, 14.885], [0.71, 5.64, 14.092], [8.213, 6.192, 14.085]]}, "structure_after_r2SCAN": {"cell_angstrom": [10.5, 10.5, 29.0], "elements": "O O O O O O O O O Si O O Si Si O Si Si Si O O O O O O O Si O O O O O Si O O O O O O O O O O Si Si Si O Si O O O Si O O O Si Si O O Si Si Si O Si O Si Si O O Si O Si Si O Hf O O O O O O O Hf Hf O O O Hf Hf O Hf O O O Hf Hf O Hf O O O Hf O O O O O O Hf O O O O Hf O O Hf O Hf Hf O O O O Hf O Hf O O O O O Hf O Hf Hf O Hf Hf O Hf O Hf O O O O Nb O O O O O O O O Nb Al O Al Al O O Al O Al Al", "tags": "1001000100101011101011011101100011011110001100100000001011101111101100002221211212211121211222111111121212112122211111221221121112222212212221221111111111111111111111", "positions_angstrom": [[2.119, 2.495, 10.337], [7.977, 2.748, 6.957], [0.426, 9.484, 7.539], [2.36, 9.407, 12.452], [2.584, 2.646, 5.829], [4.185, 0.449, 6.29], [9.515, 9.741, 5.352], [1.767, 5.555, 10.031], [2.039, 4.202, 7.855], [7.746, 1.691, 8.152], [10.239, 9.353, 12.285], [6.371, 1.012, 7.695], [2.391, 1.086, 9.568], [0.568, 9.525, 5.912], [0.798, 5.707, 12.368], [5.355, 5.207, 9.759], [1.705, 6.493, 11.335], [9.56, 9.828, 8.327], [6.276, -0.018, 10.358], [1.297, 8.131, 5.415], [8.469, 6.157, 10.239], [3.924, 0.632, 9.678], [8.597, 4.931, 5.715], [7.779, 8.306, 11.579], [7.554, 2.15, 9.71], [2.431, 2.657, 11.928], [0.085, 3.268, 6.327], [3.837, 6.248, 14.375], [5.91, 6.542, 10.544], [8.351, 9.051, 7.571], [9.152, 0.88, 8.157], [5.559, 10.349, 6.948], [3.844, 1.797, 12.101], [7.347, 5.936, 12.642], [2.138, 6.81, 7.591], [1.371, 0.013, 10.273], [9.458, 9.39, 9.866], [6.394, 2.16, 12.111], [3.146, 6.949, 11.964], [9.245, 4.48, 8.299], [2.243, 1.184, 7.981], [7.773, 6.522, 7.666], [7.355, 6.752, 11.275], [1.155, 9.341, 11.374], [9.147, 3.828, 6.791], [1.614, 5.299, 5.532], [4.838, 3.121, 12.138], [8.038, 7.598, 5.33], [1.598, 0.23, 5.579], [6.657, 4.666, 8.926], [1.607, 3.85, 6.337], [4.051, 5.562, 8.849], [10.165, 6.702, 6.695], [6.602, 9.758, 5.808], [7.1, 1.224, 10.954], [1.216, 6.734, 6.256], [3.226, 4.016, 12.489], [4.677, 8.775, 13.435], [4.922, 9.88, 9.712], [2.69, 1.112, 6.412], [3.709, 8.463, 12.211], [1.108, 7.885, 10.706], [8.862, 9.474, 11.362], [4.33, 8.808, 10.738], [2.599, 0.001, 16.327], [8.066, 5.465, 8.847], [5.099, 3.999, 10.814], [8.318, 0.461, 11.715], [8.619, 6.443, 6.293], [5.19, 9.317, 8.18], [2.451, 5.576, 8.603], [8.099, 9.102, 5.959], [5.621, 3.866, 21.848], [4.151, 7.366, 23.236], [2.856, 2.119, 23.61], [6.293, 8.655, 15.876], [5.298, 9.116, 23.661], [6.988, 5.648, 20.036], [10.317, 2.692, 16.469], [8.15, 3.867, 21.658], [4.649, 4.484, 16.238], [6.738, 5.616, 22.139], [1.487, 2.119, 22.136], [9.928, 3.559, 18.955], [9.564, 5.922, 19.565], [2.063, 5.625, 19.975], [1.488, 9.118, 22.133], [0.335, 9.337, 18.068], [0.049, 2.116, 23.662], [8.75, 4.061, 16.065], [4.457, 7.142, 18.079], [2.856, 9.12, 23.608], [2.854, 5.622, 23.609], [4.151, 0.366, 23.238], [8.095, 3.951, 19.548], [0.896, 7.262, 14.56], [3.16, 3.695, 19.554], [5.281, 3.5, 13.71], [10.173, 5.509, 16.884], [8.587, 7.856, 14.434], [5.627, 9.004, 17.815], [2.901, 7.368, 21.651], [5.936, 0.681, 14.516], [5.296, 5.615, 23.661], [2.464, 1.256, 15.337], [8.105, 5.619, 23.615], [7.4, 2.11, 19.952], [10.352, 8.841, 14.767], [0.371, 3.868, 21.849], [9.37, 8.929, 19.393], [0.372, 7.368, 21.848], [0.049, 9.118, 23.661], [9.402, 7.367, 23.241], [1.578, 2.048, 19.954], [4.219, 2.011, 19.535], [5.692, 5.494, 17.524], [4.704, 4.678, 18.981], [3.046, 0.498, 19.611], [4.15, 3.865, 23.239], [8.151, 0.367, 21.656], [7.406, 4.226, 17.685], [8.107, 2.119, 23.616], [8.152, 7.366, 21.657], [0.756, 2.024, 14.725], [7.107, 7.388, 17.833], [6.738, 2.118, 22.141], [10.349, 0.366, 14.605], [4.114, 9.351, 19.191], [1.664, 9.19, 19.905], [2.901, 0.368, 21.652], [5.623, 0.368, 21.849], [9.404, 0.366, 23.24], [0.372, 0.367, 21.845], [1.486, 5.619, 22.135], [2.926, 7.526, 19.405], [5.298, 2.116, 23.666], [6.739, 9.117, 22.138], [8.126, 0.241, 19.404], [5.625, 7.366, 21.848], [9.401, 3.867, 23.242], [8.107, 9.12, 23.614], [8.112, 7.374, 19.604], [2.898, 3.868, 21.654], [0.048, 5.618, 23.663], [1.306, 7.295, 18.213], [6.898, 0.019, 17.944], [3.676, 4.579, 14.57], [6.873, 9.032, 20.025], [7.48, 5.95, 15.718], [1.428, 9.368, 16.216], [9.435, 8.621, 16.688], [4.112, 9.874, 16.333], [1.76, 4.316, 14.801], [9.975, 0.73, 18.487], [1.156, 2.308, 12.807], [0.524, 5.402, 18.434], [5.281, 9.652, 14.795], [1.73, 3.815, 18.079], [7.84, 7.762, 16.116], [0.48, 2.289, 18.247], [9.542, 5.014, 14.381], [2.052, 0.58, 17.809], [6.509, 2.171, 14.012], [7.81, 2.904, 14.868], [0.709, 5.61, 14.082], [8.207, 6.152, 14.078]]}, "run_times": ["melt and quench of 2 cells with the learned potential PET-MAD, 64 runs (166 atoms): 2,433 to 7,485 s each on 4 vCPUs (AMD EPYC, Intel Xeon).", "r²SCAN relaxation, 128 runs (166 atoms): 93 to 1,123 s each on 16 vCPUs (AMD EPYC, Intel Xeon).", "HSE06 single point, 4 runs (166 atoms): 483 to 681 s each on 16 vCPUs (AMD EPYC)."]}